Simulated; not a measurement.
{"formula": "Fe2AlSi", "space_group": "Fm-3m", "property": "magnetic ordering temperature, exchange couplings and magnons", "method": {"name": "r²SCAN linear response, with a classical Monte Carlo", "program": "The DFT code and UppASD 6.0.2"}, "notes": ["The spins are turned slightly, with all the electrons free to relax, and the energy is mapped on E = −Σ J e·e over pairs of unit vectors, so a positive J favours parallel spins.", "The Curie–Weiss temperature is much rougher than an ordering temperature, and can have the wrong sign where couplings compete.", "A coupling's neighbours are the number of such pairs that an atom of its first site has, on average.", "The remaining notes are on the crystal's structure and ground state.", "r²SCAN puts the magnetic metals Cr, Fe and Co too low in energy beside many of their compounds, so one that has been made can seem unstable, most of all where that element is among its competing phases."], "caution": "Some of these results are doubtful; see the notes after them.", "values": {"curie_temperature_K": 17, "mean_field_temperature_K": 19, "curie_weiss_temperature_K": 19, "model_keeps_the_order": true, "magnon_bandwidth_meV": 90, "mean_spins_with_what_they_induce_μB": {"Fe": 0.18}, "chief_couplings": [{"pair": "Fe–Fe", "distance_Å": 2.77, "neighbours": 6, "J_meV": -0.45}, {"pair": "Fe–Fe", "distance_Å": 3.92, "neighbours": 12, "J_meV": 0.14}, {"pair": "Fe–Fe", "distance_Å": 4.81, "neighbours": 8, "J_meV": 0.09}, {"pair": "Fe–Fe", "distance_Å": 6.2, "neighbours": 24, "J_meV": 0.11}, {"pair": "Fe–Fe", "distance_Å": 6.8, "neighbours": 24, "J_meV": 0.04}, {"pair": "Fe–Fe", "distance_Å": 8.77, "neighbours": 24, "J_meV": 0.04}]}, "structure": {"cell": {"a": 5.55}, "sites": [["Fe", "8c", 0.25, 0.25, 0.25], ["Al", "4a", 0, 0, 0], ["Si", "4b", 0.5, 0.5, 0.5]], "relaxed_in": "r²SCAN", "starting_structure": "a calculated one from the Alexandria database"}, "ground_state": {"method": "r²SCAN", "program": "dft", "energy_above_hull_meV_per_atom": 33, "magnetic_order": "ferromagnetic", "kind_of_order_is_decided_in_this_method": false}, "notes_on_the_results": {"notes": ["No d or f shell in it has a moment of over 0.25 μB, so the model takes the atoms with the largest moments for its spins. Such moments needn't act as rigid spins, so its temperatures may be far off.", "In this calculation it is a metal.", "All of one atom's couplings add up to: Fe +4.87 meV. The model fades them out between 12 and 24 Å, and each sum is of the faded ones, though the chief couplings are given whole.", "In the model this order is stable against every small turn, so no spiral, canting or other order lies lower.", "Moments this small change their size as they turn, which the model leaves out, so the temperatures may be wrong by a factor of two or more. Couplings that oppose this order cancel 50% of those that favour it. The Monte Carlo's figure is sensitive to errors in that share.", "The magnons are from linear spin-wave theory without anisotropy, and the stiffness D of ħω = Dq² is 286 meV Å². That is an exchange stiffness A of 0.94 pJ/m. But the long waves depend too much on distant couplings for that to be given as a value. The higher magnons would be broadened by the electrons' spin flips. The model holds these small moments at a fixed size, so its magnons may be far off.", "The response is on a k-mesh of 2,000 points, with a smearing of 0.1 eV.", "A metal's distant couplings converge slowly. In our test on 142 metals of up to 16 atoms, by the force theorem, a k-mesh 1.5 times as fine, with the couplings faded out by 36 Å, changed the mean-field temperature by a median 1%. It changed those stiffnesses and magnon speeds that we would give as values by a median 3%, and one in ten by over 14%, and it reversed the order's stability against small turns in 9 of the metals.", "The remaining notes are on the crystal's structure and ground state.", "The magnetic order is undecided, since the lowest states are too close to rank with confidence. DFT often gives a metal weak moments that the real one lacks, so this one's may not be real."]}, "run_times": {"this_property": ["r²SCAN single point (4 atoms, 7×7×7 k-mesh, spin-polarised, light settings): 3 s on 4 vCPUs (AMD EPYC).", "r²SCAN single point with exchange couplings (4 atoms, 2,000 k-points, spin-polarised): 5.0 min on 4 vCPUs (Intel Xeon).", "UppASD, classical Heisenberg Monte Carlo temperature scan with the model's ground state and spin waves (2 spins and 2,720 couplings per cell, supercells of some thousands of spins): 9.4 min on 4 vCPUs (Intel Xeon).", "Together these used 58 vCPU-minutes."]}}